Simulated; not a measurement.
{"formula": "Gd2O3", "space_group": "C2/m", "property": "surface energy and band edges", "of": {"face": "(1 0 0)", "termination": "half a plane of O, with GdO at 0.43 Å beneath it as cut"}, "method": {"name": "r²SCAN on a slab, with HSE06 for the band edges that are marked so", "program": "dft", "known_error": "Magnets with a gap are untested, and on ten faces of other crystals ionisation energies were on average 0.8 eV too low in r²SCAN and 0.4 eV off in HSE06, and up to 1.7 and 1.1 too low."}, "notes": ["The slab was started in the crystal's magnetic order, and no other was tried at the face.", "The band edges are the crystal's own, and leave out the face's states in the gap.", "The moments are sizes, for each element's outermost atoms, however deep those lie. Each is within a sphere whose radius is about 0.4 of its atom's shortest bond, so a change in that bond at the face changes the value by that alone.", "The cut leaves half of one plane on each side, and a face that ends in a whole plane can have very different values.", "The cut breaks 22.4 Gd–O (2.29 to 2.75 Å) bonds per nm², for the two new faces together.", "The slab's atoms weren't shaken in DFT, so any distortion that orders the orbitals at the face may have been missed. In our tests with a U on six faces whose ions have a choice of orbitals, shaking lowered two surface energies, by 12 and 23%.", "The slab is bare and stoichiometric. A learned potential (PET-OMat, with Tb for Gd) chose its cut and starting positions, from which r²SCAN relaxed it, with its middle held. A reconstruction may have been missed.", "The remaining notes are on the crystal's structure and ground state.", "A real form can lie above another if it is made at high pressure or temperature. DFT can also misrank two forms, as r²SCAN puts rutile above anatase, and hcp Co above bcc.", "The gap in r²SCAN is typically 20 to 30% too narrow, by our tests.", "r²SCAN can choose the wrong magnetic order, or give one to a crystal that really has none."], "caution": "Some of these results are doubtful; see the notes after them.", "values": {"surface_energy_J_per_m2": 1.18, "ionisation_energy_eV": 6.12, "electron_affinity_eV": 2.13, "ionisation_energy_hse06_eV": 6.94, "electron_affinity_hse06_eV": 1.65, "gap_at_face_eV": 3.62, "filled_surface_states_above_valence_top_eV": 0.36, "tensile_surface_stress_averaged_over_directions_N_per_m": -0.2, "outer_atoms_move_out_from_slab_middle_A": {"O": -0.38}, "moment_within_spheres_of_topmost_atoms_μB": {"Gd": 6.8}, "their_moment_within_spheres_in_the_crystal_μB": {"Gd": 6.83}}, "measured": ["Measured on Gd2O3 (Ia-3): electron affinity 2.5 eV."], "structure": {"cell": {"a": 14.129, "b": 3.563, "c": 8.756, "beta": 100.1}, "sites": [["Gd", "4i", 0.1349, 0, 0.4883], ["Gd", "4i", 0.1905, 0, 0.1376], ["Gd", "4i", 0.4669, 0, 0.187], ["O", "2a", 0, 0, 0], ["O", "4i", 0.0281, 0, 0.6565], ["O", "4i", 0.2952, 0, 0.3756], ["O", "4i", 0.3249, 0, 0.029], ["O", "4i", 0.3719, 0, 0.7166]], "relaxed_in": "r²SCAN", "starting_structure": "a calculated one from the Materials Project", "slab": {"atoms": 120, "thickness_A": 27.8, "surface_cell": {"a": 7.13, "b": 8.76, "gamma": 90.0}}}, "ground_state": {"method": "r²SCAN", "program": "dft", "energy_above_hull_meV_per_atom": 21, "magnetic_order": "antiferromagnetic"}, "notes_on_the_results": {"notes": ["Relaxing moves O atoms by up to 1.0 Å, so the values are of a face that has rearranged, and may no longer end as it was cut.", "Another cut of this face gives 1.21 J/m², as the mean of its two sides.", "The remaining notes are on the crystal's structure and ground state.", "The crystal lies 21 meV per atom above another structure of this formula, a measured one (COD 4004084) in space group Ia-3."]}, "run_times": {"this_property": ["The learned potential PET-OMat, first guess at the structure, which DFT may not use (30 atoms): 9 s on 4 vCPUs (AMD EPYC).", "The learned potential PET-OMat, screening and relaxations of candidate slabs, 4 runs: from 52 s (at most 96 atoms, 1 face) to 8.8 min (at most 185 atoms, 7 faces) on 16 vCPUs (AMD EPYC), summing to 18 min.", "r²SCAN relaxation in a fixed cell, 7 runs (spin-polarised, cell with vacuum): from 3.9 min (30 atoms, 10 k-points, 6 steps) to 72 min (120 atoms, 6 k-points, 7 steps) on 16 vCPUs (AMD EPYC), summing to 2.9 h.", "r²SCAN relaxation in a fixed cell (150 atoms, 4 k-points, spin-polarised, cell with vacuum, 7 steps): 82 min on 32 vCPUs (AMD EPYC).", "r²SCAN single point, 15 runs (spin-polarised): from 37 s (30 atoms, 30 k-points) to 23 min (120 atoms, 9 k-points, cell with vacuum) on 16 vCPUs (AMD EPYC), summing to 74 min.", "r²SCAN single point (150 atoms, 6 k-points, spin-polarised, cell with vacuum): 21 min on 32 vCPUs (AMD EPYC).", "r²SCAN single point (30 atoms, 8 k-points, spin-polarised, cell with vacuum): 2.7 min on 4 vCPUs (AMD EPYC).", "r²SCAN single point with band energies, 5 runs (spin-polarised): from 28 s (30 atoms, 18 k-points, bands at 1 k-point) to 37 min (120 atoms, 9 k-points, bands at 16 k-points, cell with vacuum) on 16 vCPUs (AMD EPYC), summing to 67 min.", "r²SCAN single point with band energies (150 atoms, 6 k-points, bands at 17 k-points, spin-polarised, cell with vacuum): 1.8 h on 32 vCPUs (AMD EPYC).", "HSE06 single point with band energies (30 atoms, 18 k-points, bands at 3 k-points, spin-polarised): 7.0 min on 16 vCPUs (AMD EPYC).", "HSE06 single point, 3 runs (spin-polarised, cell with vacuum): from 50 min (60 atoms, 4 k-points) to 2.9 h (90 atoms, 2 k-points) on 32 vCPUs, summing to 4.8 h.", "HSE06 single point (30 atoms, 8 k-points, spin-polarised, cell with vacuum): 25 min on 16 vCPUs (AMD EPYC).", "Together these used 362 vCPU-hours.", "These runs were for 4 cuts of its faces together."]}}